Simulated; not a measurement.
{"property": "core-level binding energies and their shifts (XPS)", "surface": "hydroxylated monoclinic HfO₂(001), with 7.6 bridging OH per nm²", "species": "AcOH (acetic acid), adsorbed whole. 1 of its O is bonded to 1 Hf of the surface. It donates 1 hydrogen bond.", "structure_from": "r²SCAN+rVV10 in our DFT code relaxed it, after a search with a learned potential. It's the lowest structure found in which the adsorbate stays whole, but the search also met a lower product of a reaction. In that functional it lies at -1.39 eV from the clean slab and the free adsorbate.", "series": ["Core levels after adsorption of AcOH on hydroxylated HfO₂, changing its form and face", "Core levels after adsorption of AcOH on monoclinic HfO₂(001), changing how the surface is ended"], "slab": "The slab was cut from the bulk crystal, with 4 trilayers, of which the lowest is held. Water was split on it, at places that were sought with the learned potential PET-MAD and ranked in r²SCAN+rVV10. Its back has the same ending, which is held too. Here its cell has 20 H, 74 O, 32 Hf and 2 C in all, on 1.06 nm², which makes 0.95 of the added species per nm².", "definition": "A binding energy is the energy that takes one electron out of that atom's core shell, with the other electrons relaxed and the nuclei held, as in the main line of an X-ray photoelectron spectrum (XPS). It counts from the clean face's vacuum level, with the substrate's own lines held where they are on the clean face, as spectra are aligned in practice. A measured spectrum counts from the sample's Fermi level, and so lies several eV lower, so it's the distances between the lines here, the substrate's included, that compare with one. A shift is this line less the other, so that a positive one is a higher binding energy. Its initial-state part is the change in the depth of the shell's Kohn–Sham level without a hole, and its final-state part is the rest, which is negative where the hole is better screened. Satellites, multiplets and vibrations are left out.", "method": "Plane-wave PAW DFT in VASP 6.6.1, in r²SCAN, HSE06 and PBEsol, all on that one structure, with a cutoff of 450 eV, real-space projectors, Gaussian smearing of 0.05 eV, the Γ point, and the Coulomb kernel cut off across the vacuum. The PAW files are H, O, Hf_sv_GW and C. Each energy is the difference of two self-consistent total energies, with and without the hole (ΔSCF). The hole is spherical and has no spin, and the rest of the core is frozen. The runs have no spin. The electron leaves the slab. Our own classical correction turns the thin slab, with a hole in every cell, into a thick solid with one hole. It treats the hole as a charge in a layered dielectric (after Komsa and Pasquarello, Phys. Rev. Lett. 110, 095505, 2013), whose permittivity is the slab's own answer to a field in r²SCAN. With a hole the bands' fillings are held, with few or no empty bands, so VASP's warnings of too few bands and of their order are expected. The energy is minimised until a step gains under 3 meV, or for at most 16 steps (twice, if those still gain over 30), in PBEsol from the ground state's orbitals, and then in each other functional from the last one's. That aims at the state which grows out of the ground state, though where the hole pulls an empty level down, electrons can drift into it. Charges are Bader's, from critic2, and count the hole's own. They're only a rough guide to a shift, since a hole makes its atom's basin swell, and the border between two atoms of one element moves easily. So a species' gain of Bader electrons overstates what the hole draws from the slab, most of all where its atom is bonded to the surface. A bond here is a distance within about 0.4 Å of the sum of two covalent radii.", "scale": "The calculation gives only differences, so each functional is made to match one measured line of each element, which no shift depends on: O 1s at 539.9 eV in H2O gas (as given by Ozaki et al., 2016); C 1s at 290.84 eV in CH4 gas (as given by Wang and Chong, 2025); Hf 4f7/2 at 14.2 eV from the Fermi level in hafnium (as given by the X-Ray Data Booklet), with HSE06 made to match r²SCAN on HfCl4 gas instead. ", "known_errors": "Our lab check was on OH, water and small molecules on oxides, half of them on TiO₂. r²SCAN missed 14 measured shifts between two lines of one element in one sample by 0.30 eV on average, or 11% of their mean size (HSE06 by 0.31 eV and PBEsol by 0.29 eV), and by 1.1 at most, and had the right sign in 14 of the 14 of 0.2 eV or more. It missed 4 distances between lines of unlike elements by 0.34 eV on average, or 0.16% (HSE06 by 0.26 eV and PBEsol by 0.53 eV), and by 0.5 at most. That met our own marks. It had no case like this one, with such a species on this sort of substrate, so these values' errors may be larger. A transition metal's own line in a compound is less sure: r²SCAN missed 6 measured shifts of Ti, Cr, Fe and Co between gases by 0.45 eV on average, or 18% (HSE06 by 0.30 eV). The scale of Hf is set in a metallic crystal, and carries over to other materials less well. On such scales r²SCAN's binding energies of gases were off from measurements by -0.1 to +0.1 eV for Sn, -1.2 to -0.3 eV for Ti, -1.1 to -0.3 eV for Cr, +0.3 to +0.4 eV for Fe and +0.2 to +0.9 eV for Co (at most 0.3%), and no other element was tested. A distance between such a line and another element's has that error too, and shifts between like compounds should be surer. On the molecules by which we chose the PAW files, r²SCAN's shifts differed on average from those of all-electron PySCF, whose whole core relaxes, by 0.03 eV for O (2%; 8 molecules; 0.05 eV in the final-state part alone), 0.05 eV for C (1%; 10 molecules; 0.03 eV in the final-state part alone) and 0.04 eV for Hf (2%; 3 molecules; 0.25 eV in the final-state part alone). In tests on a few insulators and semiconductors, a line moved by 0.03 eV on average and 0.16 at most with the holes twice as far apart, at the same coverage (21 holes, in PBEsol); by 0.03 eV on average and 0.10 at most with a thicker slab (9 holes, in PBEsol); by 0.01 eV on average and 0.08 at most with a finer k-mesh (15 holes, in PBEsol); by 0.03 eV on average and 0.13 at most with a cutoff of 600 eV and exact projectors (9 holes, in r²SCAN). Between our thin slabs of one compound, the distance of the substrate's own lines from each other varies by up to about 0.4 eV (0.7 in SrTiO₃). No shift of a surface species from a free molecule was checked against measurements, and such a one also has the error of the face's vacuum level. The lines are for this coverage, and include the field of the species in the other cells. In three PBEsol tests outside metals, a quarter of the coverage moved a line by 0.14 to 0.37 eV, or 14 to 27% of the species' change to the vacuum level. A line also depends on its structure: bonds 0.02 Å shorter moved one molecule's Hf 4f by 0.22 eV.", "substrate": {"about": "Its own lines are of a hole on one atom near the clean slab's middle, which is only 5 Å under its outermost atoms, moved by their initial-state shifts to the mean of that element's atoms there.", "binding_energy_eV": {"Hf 4f7/2": {"r²SCAN": 21.39, "HSE06": 21.39, "PBEsol": 21.0}, "O 1s": {"r²SCAN": 535.3, "HSE06": 535.31, "PBEsol": 535.4}}, "standard_deviation_of_those_atoms'_levels_in_r²SCAN_eV": {"Hf": 0.03, "O": 0.16}, "electronic_permittivity_in_the_slab's_middle_in_r²SCAN": 4.3, "change_of_the_vacuum_level_from_the_clean_face's_in_r²SCAN_eV": -0.57}, "lines": [{"line": "O 1s", "atom": "O1", "which_is": "O in AcOH, bonded to C, and to Hf of the surface", "atoms_like_it_with_itself": 1, "bond_lengths_ang": {"C": [1.24], "surface Hf": [2.29]}, "height_over_the_clean_face's_outermost_heavy_atom_ang": 0.9, "binding_energy_eV": {"r²SCAN": 537.86, "HSE06": 537.87, "PBEsol": 537.86}, "shifts": [{"from": "the substrate's own line", "eV": {"r²SCAN": 2.56, "HSE06": 2.56, "PBEsol": 2.46}, "initial-state_part_in_r²SCAN_eV": 1.26, "final-state_part_in_r²SCAN_eV": 1.3}, {"from": "free AcOH's O bonded to C", "eV": {"r²SCAN": -0.33, "HSE06": -0.32, "PBEsol": -0.4}, "initial-state_part_in_r²SCAN_eV": 1.29, "final-state_part_in_r²SCAN_eV": -1.62}], "in_r²SCAN": {"bader_charge_without_and_with_the_hole_e": [-1.25, -0.73], "species'_gain_of_bader_electrons_with_the_hole": 0.14, "correction_for_the_hole's_images_already_included_eV": 3.44}}, {"line": "C 1s", "atom": "C2", "which_is": "C in AcOH, bonded to 2 O and C", "atoms_like_it_with_itself": 1, "bond_lengths_ang": {"O": [1.24, 1.3], "C": [1.49]}, "height_over_the_clean_face's_outermost_heavy_atom_ang": 2.0, "rerun": "So r²SCAN and HSE06 were run again from r²SCAN's own ground state, which stops sooner, with less of that transfer, and those are the values here. Where a transfer is real, the first value may be the better one. PBEsol's correction for the images takes the new dipole too. At first r²SCAN gave 294.41 eV.", "doubt": "Its energy was slow to settle, probably as electrons drifted into a level that the hole pulls down. So every functional's value may include some or all of that transfer, and a measured line may be split, or lie higher. ", "binding_energy_eV": {"r²SCAN": 294.62, "HSE06": 294.95, "PBEsol": 294.38}, "shifts": [{"from": "free AcOH's C bonded to 2 O and C", "eV": {"r²SCAN": -0.64, "HSE06": -0.52, "PBEsol": -0.78}, "initial-state_part_in_r²SCAN_eV": 1.14, "final-state_part_in_r²SCAN_eV": -1.78}], "in_r²SCAN": {"bader_charge_without_and_with_the_hole_e": [1.61, 0.48], "species'_gain_of_bader_electrons_with_the_hole": 0.29, "correction_for_the_hole's_images_already_included_eV": 3.44}}, {"line": "O 1s", "atom": "O3", "which_is": "O in AcOH, bonded to H and C", "atoms_like_it_with_itself": 1, "bond_lengths_ang": {"H": [1.03], "C": [1.3]}, "hydrogen_bonds": ["donated to O, 1.54 Å from the H"], "height_over_the_clean_face's_outermost_heavy_atom_ang": 2.3, "binding_energy_eV": {"r²SCAN": 538.95, "HSE06": 538.99, "PBEsol": 538.88}, "shifts": [{"from": "the substrate's own line", "eV": {"r²SCAN": 3.65, "HSE06": 3.68, "PBEsol": 3.48}, "initial-state_part_in_r²SCAN_eV": 2.02, "final-state_part_in_r²SCAN_eV": 1.63}, {"from": "free AcOH's O bonded to H and C", "eV": {"r²SCAN": -1.19, "HSE06": -1.15, "PBEsol": -1.26}, "initial-state_part_in_r²SCAN_eV": 0.43, "final-state_part_in_r²SCAN_eV": -1.62}], "in_r²SCAN": {"bader_charge_without_and_with_the_hole_e": [-1.23, -0.71], "species'_gain_of_bader_electrons_with_the_hole": 0.16, "correction_for_the_hole's_images_already_included_eV": 3.53}}, {"line": "C 1s", "atom": "C4", "which_is": "C in AcOH, bonded to 3 H and C", "atoms_like_it_with_itself": 1, "bond_lengths_ang": {"H": [1.09, 1.09, 1.09], "C": [1.49]}, "height_over_the_clean_face's_outermost_heavy_atom_ang": 3.1, "binding_energy_eV": {"r²SCAN": 291.17, "HSE06": 291.25, "PBEsol": 291.08}, "shifts": [{"from": "free AcOH's C bonded to 3 H and C", "eV": {"r²SCAN": -0.4, "HSE06": -0.36, "PBEsol": -0.48}, "initial-state_part_in_r²SCAN_eV": 0.62, "final-state_part_in_r²SCAN_eV": -1.02}], "in_r²SCAN": {"bader_charge_without_and_with_the_hole_e": [-0.04, -1.11], "species'_gain_of_bader_electrons_with_the_hole": 0.1, "correction_for_the_hole's_images_already_included_eV": 3.74}}, {"line": "Hf 4f7/2", "atom": "Hf5", "which_is": "surface Hf bonded to 6 O, and to O of the species", "atoms_like_it_with_itself": 1, "bond_lengths_ang": {"O": [1.99, 2.04, 2.1, 2.17, 2.22, 2.24], "species O": [2.29]}, "height_over_the_clean_face's_outermost_heavy_atom_ang": -1.1, "binding_energy_eV": {"r²SCAN": 21.46, "HSE06": 21.46, "PBEsol": 21.07}, "shifts": [{"from": "the substrate's own line", "eV": {"r²SCAN": 0.07, "HSE06": 0.07, "PBEsol": 0.07}, "initial-state_part_in_r²SCAN_eV": -0.13, "final-state_part_in_r²SCAN_eV": 0.2}], "in_r²SCAN": {"bader_charge_without_and_with_the_hole_e": [2.63, 2.79], "correction_for_the_hole's_images_already_included_eV": 3.02}}], "agreement_of_the_functionals": {"shifts_whose_sign_they_agree_on": 6, "shifts_whose_sign_they_disagree_on": 0, "other_shifts_within_0.1_eV_of_zero_in_one_or_more": 1, "their_mean_span": "0.13 eV, or 10% of the shifts' mean size"}, "clean_face's_top_atoms'_binding_energies_in_r²SCAN_eV": ["O bonded to H and 2 Hf, 0.0 Å deep: 536.45", "Hf bonded to 6 O, 1.2 Å deep: 21.38", "Hf bonded to 7 O, 1.5 Å deep: 21.54", "O bonded to 2 Hf, 0.3 Å deep: 534.67", "O bonded to 3 Hf, 1.7 Å deep: 535.20", "O bonded to 4 Hf, 2.8 Å deep: 535.68", "O bonded to H and 2 Hf, 0.7 Å deep: 536.60"], "structure": {"about": "In Å, with z along the outward normal. The atoms with lines are numbered, and the rest of the species and the slab's nearest atoms follow.", "cell_ang": [[10.179, 0.0, 0.0], [0.0, 10.368, 0.0], [0.0, 0.0, 26.0]], "atoms": ["O1 0.00 0.00 0.00", "C2 -0.53 -0.12 1.11", "O3 -1.43 -1.02 1.39", "C4 -0.19 0.80 2.23", "Hf5 -0.74 -0.74 -2.03", "H -0.85 1.67 2.15", "H 0.84 1.15 2.11", "H -0.35 0.34 3.20", "H -1.62 -1.58 0.54", "O -1.59 -2.36 -0.78", "H -0.99 -3.09 -0.57", "O -2.32 0.18 -1.26", "O 0.48 0.76 -2.66", "O -1.32 -2.25 -3.38", "O 1.07 -1.89 -1.64", "O -1.78 0.27 -3.73", "H 1.61 -1.36 -1.03", "H -0.92 2.13 -0.59", "H -3.41 -1.08 -1.31", "O -4.04 -1.80 -1.59", "O 3.00 0.29 -1.19", "Hf -2.87 1.73 -2.40", "O -1.56 2.75 -0.94", "Hf -0.22 1.38 -4.65", "Hf -2.85 -3.43 -2.36", "Hf -2.44 -1.25 -5.06"]}, "run_times": ["the ground state of a slab in VASP, in PBEsol and then r²SCAN and then HSE06, with its answer to a field (128 atoms): 2,941 s on 16 vCPUs (AMD EPYC).", "a core hole of a slab in VASP, in PBEsol and then r²SCAN and then HSE06, 5 runs (128 atoms): 1,342 to 1,985 s each on 16 vCPUs (AMD EPYC).", "a core hole of a slab in VASP, in r²SCAN and then HSE06 (128 atoms): 2,096 s on 16 vCPUs (AMD EPYC)."]}